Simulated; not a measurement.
{"material": "amorphous In₇₂Ga₁₂Sn₉Zn₇ oxide", "nominal_atomic_percent": {"Ga": 4.78, "In": 28.69, "O": 60.16, "Sn": 3.59, "Zn": 2.79}, "how_its_cells_were_made": "The learned potential PET-MAD-S 1.6 cooled 6 melts of about 100 atoms (starting temperature 3200 to 3400 K) at 71 to 220 K/ps, with its pressure corrected to DFT's, to 45% of their starting temperature, and then to 300 K in a few ps. VASP, in r²SCAN+rVV10 without spin, then relaxed each glass's atoms and volume at 0 K. Springs kept the hot anions from pairing. So fast a quench leaves more disorder than a real glass has, and the composition may really crystallise or unmix.", "cell": "Number 6 of 6. One cell's values scatter about the glass's.", "atoms_in_the_cell": {"Ga": 5, "In": 29, "O": 60, "Sn": 3, "Zn": 3}, "structure": {"method": "A learned potential's quench, last relaxed in r²SCAN+rVV10 by our DFT code.", "cubic_cell_side_angstrom": 10.934, "positions_angstrom": {"Ga": [[7.58, 2.54, 6.11], [6.75, 10.1, 9.98], [7.55, 8.51, 1.65], [8.64, 4.76, 4.51], [2.44, 4.92, 2.62]], "In": [[7.34, 0.16, 3.86], [1.81, 2.79, 5.61], [0.64, 5.63, 5.36], [6.0, 5.0, 6.04], [9.34, 5.37, 8.17], [4.43, 4.2, 10.75], [3.34, 5.62, 7.73], [1.21, 6.14, 10.33], [9.94, 9.21, 3.85], [3.7, 7.69, 5.59], [10.23, 1.88, 4.07], [4.55, 7.39, 0.49], [4.65, 2.0, 3.98], [10.55, 3.44, 0.39], [7.54, 2.83, 1.85], [10.32, 0.4, 1.14], [4.21, 1.07, 10.93], [1.7, 3.14, 8.92], [2.61, 0.02, 6.48], [4.78, 2.04, 7.6], [5.37, 6.24, 3.2], [1.79, 9.09, 0.85], [3.5, 9.27, 8.99], [7.84, 2.14, 9.48], [8.4, 10.56, 7.04], [7.46, 5.52, 10.86], [6.3, 7.51, 8.56], [0.26, 0.3, 8.83], [9.69, 8.46, 9.93]], "O": [[0.39, 8.92, 5.26], [5.4, 8.08, 4.31], [5.46, 6.03, 10.01], [8.66, 3.22, 3.52], [6.37, 3.89, 0.59], [6.83, 1.77, 7.61], [0.03, 10.04, 10.59], [1.41, 1.53, 7.55], [1.43, 6.23, 3.44], [5.37, 8.86, 10.11], [9.87, 6.0, 4.05], [9.95, 9.44, 7.93], [0.03, 3.64, 4.99], [3.12, 9.56, 4.89], [6.5, 6.98, 1.46], [7.1, 5.8, 4.25], [8.18, 9.4, 5.13], [3.38, 0.49, 2.85], [10.14, 6.49, 6.65], [1.83, 4.31, 7.05], [7.11, 9.51, 8.27], [0.29, 2.06, 2.12], [4.26, 7.6, 7.69], [4.2, 10.9, 7.87], [3.83, 2.51, 9.4], [2.72, 7.73, 10.4], [8.09, 4.16, 9.3], [4.24, 5.73, 4.98], [6.09, 3.08, 5.15], [1.69, 9.6, 7.85], [3.62, 1.83, 5.85], [1.05, 4.84, 1.28], [3.67, 2.7, 1.13], [8.91, 1.99, 0.47], [8.28, 6.91, 9.48], [3.64, 8.58, 2.04], [0.62, 9.88, 2.37], [0.7, 1.89, 10.31], [9.22, 0.95, 8.52], [3.98, 5.57, 1.73], [5.47, 0.06, 4.73], [9.1, 7.94, 2.45], [2.8, 3.39, 3.63], [8.34, 4.22, 6.3], [6.46, 9.76, 2.38], [0.21, 7.3, 8.95], [1.02, 0.91, 4.88], [8.58, 1.14, 5.47], [8.13, 9.42, 0.12], [0.2, 7.45, 0.74], [10.93, 4.52, 9.48], [4.9, 4.25, 7.6], [2.77, 4.95, 9.65], [6.26, 0.88, 10.35], [6.93, 6.71, 6.8], [1.95, 6.93, 6.48], [9.21, 5.02, 1.17], [9.26, 0.18, 2.99], [6.23, 1.57, 2.66], [2.91, 10.49, 10.66]], "Sn": [[0.36, 8.16, 7.11], [4.62, 9.78, 3.35], [10.51, 6.25, 2.2]], "Zn": [[7.22, 7.75, 5.23], [2.2, 2.05, 2.18], [1.75, 10.46, 3.77]]}}, "density": {"method": "The volume that VASP's r²SCAN+rVV10 gave after the learned potential's quench.", "known_error": "It was 4% from the measured density (root mean square) in 45 oxide glasses and dense films.", "g_per_cm3": 6.59}, "thermal_conductivity": {"method": "Calculated by the harmonic theory of Allen and Feldman, in r²SCAN+rVV10 without spin, by our plane-wave PAW DFT code. That relaxed the cell's atoms again at its volume, to 0.003 eV/Å, and found its force constants by perturbation theory, at 500 eV and Γ. They were interpolated to 4×4×4 wavevectors, with the long-ranged forces of the Born charges. A mode's diffusivity sums its couplings to the others by the heat flux, and we gave that sum's delta function a Gaussian's standard deviation of 1 meV, which is four spacings of the lower half of the modes. The modes have Bose–Einstein statistics, and the structure is frozen at every temperature. Anharmonicity, the long free paths of sound waves, any electrons' heat and a film's interfaces are left out.", "known_error": "It usually reads low, and it failed its check on films. For about 55 bulk oxide glasses at room temperature, it gave a median 0.8 of the measured value, and 0.65 to 1.1 for eight in ten. About a quarter of those were measured as diffusivities, which we multiplied by our own heat capacities. For 19 oxide and nitride films the median was 0.8 too, but that range was 0.5 to 1.6, and it predicted the changes between one laboratory's films no better than assuming none. In–Zn and In–Ga–Zn oxides read 0.45 to 0.75, and no oxide of Hf or Zr could be checked. Other temperatures are nearly unchecked, and the cold values can be much lower still, as Si₃N₄'s was at 100 K.", "at_300_k_w_per_m_k": 0.77, "along_x_y_and_z_at_300_k_w_per_m_k": [0.774, 0.791, 0.744], "by_temperature_w_per_m_k": {"100 K": 0.44, "150 K": 0.573, "200 K": 0.665, "250 K": 0.727, "300 K": 0.77, "400 K": 0.821, "500 K": 0.849, "600 K": 0.865}}, "dielectric_response": {"method": "Perturbation theory in r²SCAN+rVV10 by our DFT code, on a shifted 2×2×2 mesh, with the ions' part from the harmonic modes at Γ. One soft mode can dominate that part in a cell.", "known_error": "These weren't themselves checked against measurements. In 356 oxide cells both constants were a median 2% above those of a method in VASP, whose static constant erred by about 25% against measured oxides. That one was 1.6 to 1.8 times too high for five of nine films with much La or Zr, and only 0.4 to 0.6 of the four highest measured constants, those of Nb₂O₅, SrTa₂O₆, LaLuO₃ and a bismuth borate.", "electronic_dielectric_constant": 4.33, "static_dielectric_constant": 15.1, "mean_born_charges_e": {"Ga": 2.89, "In": 3.26, "O": -2.12, "Sn": 4.06, "Zn": 2.12}}, "notes_on_the_results": {"remarks": ["2 of the 6 melts showed Bragg peaks at first, and ended amorphous only when cooled again, faster."]}, "run_times": ["r²SCAN+rVV10 relaxation, perturbation theory with a field and Allen–Feldman sums in our DFT code (100 atoms): 791 s on 16 vCPUs (AMD EPYC)."]}